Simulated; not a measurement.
{"material": "amorphous Ti₀.₉Hf₀.₁O₂ on GaN", "family": "amorphous insulators on GaN and silicon carbide", "design": {"channel": "GaN", "host": "Ti", "guest": "Hf", "share": 0.1, "nitrogen": 0}, "what": "one cell of amorphous Ti₀.₉Hf₀.₁O₂", "formula": "Hf3Ti31O68", "method": "Quenched from the melt with the learned potential PET-MAD, which also gave the vibrations, and relaxed with its cell in r²SCAN (our DFT code). The gap with vibrations is from one snapshot, so its difference from the gap at rest is noisy. A gap is at Γ. It passes over one filled level for every 20 anions, and up to as many empty ones that are spread over fewer than ten atoms. The number of empty levels that are passed over is 0 in r²SCAN, 0 in HSE06, and in dielectric-dependent PBE0 0 at rest and 2 in the snapshot. So those four gaps may not all end on the same level. With no empty level passed over in each, and the same filled ones, the gaps would be 3.49, 4.69, 5.21 and 4.91 eV. Our DFT code is version 0.2.0, and VASP is version 6.6.1, in our patched build r10. PET-MAD gives forces in two ways, as the gradient of its energy and by a quicker direct prediction, which needn't agree with it. This cell was quenched with the gradient, and the glasses in the method's own check against measurements with the direct forces. The optical permittivity is from r²SCAN in VASP.", "check_against_measurements": {"summary": "Barriers for holes were compared with 18 photoemission values from three groups, mostly of simple oxides on GaN. A change of insulator within one group's values was 0.63 eV off, against 1.03 eV for predicting no change, but among the metal oxides alone it was hardly better than predicting no change. Barriers for electrons failed the same check (1.6 eV off, no better than no change), and oxynitrides, the interface's own dipole and the other properties are unchecked.", "properties": {"barrier for holes": {"bar": "missed, with an error in a change of 0.63 eV, where 0.5 was allowed and predicting no change gives 1.03", "least_change_taken_as_resolved": "0.65 eV"}}, "failed": {"barrier for electrons": "an error in a change of 1.63 eV, against a bar of 0.50 and 1.60 for predicting no change"}}, "known_limit": "Against 12 measured cases on GaN and SiC, ten of this method's conduction edges were within about 0.8 eV, as often high as low. MgO's was about 3 eV too low, and that of an oxide of Al and Ti 1.5 eV too high. So a change in the barrier for electrons between insulators was no better than predicting none.", "caveats": ["By our own rule, a cell is partly crystallised if its cations' strongest Bragg peak is over half a perfect crystal's. Glassy ones have 0.15 to 0.4 of it, and some lie between.", "The hybrid's gaps of these glasses can miss those of real films by about 2 eV either way. Silica's is 9.9 eV against a measured 8.9 (Afanas'ev and Stesmans, 2000), and MgO's barriers on GaN are 2.3 eV for holes and 0.1 for electrons, against a measured 1.2 and 2.8 (Supardan and colleagues, 2019)."], "quench_ps": 13.8, "partly_crystallised": false, "density_g_cm3": 3.73, "optical_permittivity_zz": 4.449, "gap_ev": {"r2scan": 3.492, "hse06": 4.687, "dielectric_dependent_pbe0": 5.212, "dielectric_dependent_pbe0_with_vibrations": 5.026}, "cations": {"Hf": {"anions_around": 6.667, "median_bond_angstrom": 2.122}, "Ti": {"anions_around": 5.161, "median_bond_angstrom": 1.902}}, "largest_force_left_ev_angstrom": 0.029, "structure_from_learned_potential": {"lattice_angstrom": [[11.203, 0.0, 0.0], [0.0, 11.203, 0.0], [0.0, 0.0, 11.203]], "sites_fractional": [["O", 0.2596, 0.1073, 0.5188], ["Ti", 0.0113, 0.5633, 0.3103], ["Ti", 0.3017, 0.4379, 0.3542], ["Ti", 0.4624, 0.6826, 0.45], ["O", 0.7694, 0.1952, 0.3079], ["O", 0.032, 0.7385, 0.3214], ["O", 0.0613, 0.7265, 0.5673], ["Ti", 0.2162, 0.2072, 0.0344], ["Ti", 0.0922, 0.9739, 0.8601], ["Ti", 0.9395, 0.0513, 0.0889], ["O", 0.3012, 0.1498, 0.1544], ["O", 0.2021, 0.6588, 0.778], ["Ti", 0.6962, 0.71, 0.105], ["Ti", 0.905, 0.4452, 0.7881], ["O", 0.5326, 0.5843, 0.7543], ["O", 0.7754, 0.7654, 0.2413], ["O", 0.5247, 0.03, 0.6358], ["O", 0.3729, 0.6492, 0.5929], ["Ti", 0.4233, 0.1477, 0.2665], ["O", 0.5598, 0.1111, 0.1927], ["Ti", 0.1135, 0.0869, 0.573], ["Hf", 0.8417, 0.8203, 0.8645], ["O", 0.5486, 0.652, 0.3105], ["O", 0.0603, 0.9299, 0.475], ["O", 0.095, 0.102, 0.9831], ["O", 0.6821, 0.7245, 0.9232], ["O", 0.7848, 0.0845, 0.0735], ["O", 0.3232, 0.2466, 0.919], ["O", 0.7194, 0.1662, 0.5929], ["Ti", 0.921, 0.2435, 0.3459], ["O", 0.8957, 0.5691, 0.4264], ["O", 0.946, 0.9436, 0.9539], ["Ti", 0.8723, 0.206, 0.6053], ["O", 0.5965, 0.3325, 0.1449], ["O", 0.0246, 0.5023, 0.6903], ["O", 0.9272, 0.0378, 0.6402], ["O", 0.1653, 0.5358, 0.3354], ["Ti", 0.4143, 0.7026, 0.2013], ["O", 0.1161, 0.6653, 0.0015], ["O", 0.2457, 0.3521, 0.4758], ["O", 0.6653, 0.5471, 0.123], ["O", 0.1362, 0.3403, 0.0841], ["Ti", 0.7765, 0.4865, 0.4941], ["O", 0.3897, 0.6683, 0.8896], ["O", 0.9816, 0.3854, 0.2898], ["O", 0.4925, 0.1621, 0.447], ["Ti", 0.9381, 0.883, 0.6005], ["O", 0.9417, 0.9573, 0.2197], ["O", 0.404, 0.3267, 0.2825], ["Hf", 0.5424, 0.4652, 0.2671], ["O", 0.5544, 0.3868, 0.9065], ["O", 0.5477, 0.1418, 0.8502], ["Ti", 0.6348, 0.4613, 0.7627], ["O", 0.1097, 0.2388, 0.6471], ["O", 0.49, 0.8937, 0.8937], ["O", 0.8596, 0.3341, 0.492], ["O", 0.8066, 0.3238, 0.073], ["O", 0.8214, 0.8608, 0.4675], ["O", 0.7561, 0.474, 0.8842], ["Ti", 0.6778, 0.7914, 0.5635], ["O", 0.0074, 0.8414, 0.7632], ["O", 0.73, 0.9587, 0.8384], ["O", 0.3826, 0.0019, 0.3243], ["O", 0.5867, 0.8156, 0.7097], ["O", 0.6562, 0.6441, 0.5255], ["Ti", 0.979, 0.3631, 0.1135], ["Ti", 0.158, 0.798, 0.4557], ["Ti", 0.4557, 0.2678, 0.8287], ["Ti", 0.8953, 0.8357, 0.3159], ["O", 0.304, 0.7735, 0.1041], ["O", 0.7726, 0.487, 0.665], ["Ti", 0.6984, 0.191, 0.1659], ["Ti", 0.3523, 0.5834, 0.7331], ["O", 0.9579, 0.5393, 0.1512], ["Ti", 0.5553, 0.1883, 0.5907], ["O", 0.5307, 0.8401, 0.4822], ["Ti", 0.5802, 0.9855, 0.7972], ["O", 0.5716, 0.3372, 0.6815], ["O", 0.8117, 0.7967, 0.6753], ["Ti", 0.6797, 0.4153, 0.0231], ["O", 0.3371, 0.7337, 0.3548], ["O", 0.2149, 0.8893, 0.9092], ["Ti", 0.2574, 0.297, 0.6246], ["O", 0.9738, 0.1978, 0.1779], ["O", 0.8638, 0.7326, 0.0326], ["O", 0.2746, 0.8669, 0.5348], ["O", 0.6679, 0.4364, 0.3892], ["O", 0.3933, 0.2147, 0.6772], ["O", 0.4287, 0.506, 0.4218], ["Ti", 0.971, 0.6097, 0.9993], ["O", 0.9253, 0.641, 0.8332], ["O", 0.309, 0.4282, 0.7199], ["O", 0.5485, 0.7644, 0.1107], ["Ti", 0.0544, 0.6589, 0.7204], ["Ti", 0.2538, 0.742, 0.9583], ["Hf", 0.405, 0.9852, 0.4952], ["O", 0.988, 0.1559, 0.4618], ["O", 0.1493, 0.0254, 0.7212], ["O", 0.3921, 0.5453, 0.1837], ["O", 0.886, 0.2897, 0.7447], ["O", 0.9748, 0.4429, 0.947], ["Ti", 0.5387, 0.744, 0.8502]]}, "structure_after_r2scan": {"lattice_angstrom": [[10.997, 0.125, -0.013], [0.125, 11.365, -0.306], [-0.013, -0.306, 11.077]], "sites_fractional": [["O", 0.2477, 0.088, 0.491], ["Ti", 0.0087, 0.5611, 0.3127], ["Ti", 0.2948, 0.4219, 0.3671], ["Ti", 0.4507, 0.6801, 0.4546], ["O", 0.7641, 0.2028, 0.3029], ["O", 0.0276, 0.7323, 0.3195], ["O", 0.1025, 0.6866, 0.5526], ["Ti", 0.2166, 0.1991, 0.0414], ["Ti", 0.0942, 0.9722, 0.8517], ["Ti", 0.9446, 0.0467, 0.0912], ["O", 0.289, 0.1387, 0.1681], ["O", 0.2025, 0.6577, 0.7871], ["Ti", 0.702, 0.7094, 0.1031], ["Ti", 0.9108, 0.4466, 0.7853], ["O", 0.5385, 0.5947, 0.7661], ["O", 0.7737, 0.7701, 0.2438], ["O", 0.5232, 0.0315, 0.6301], ["O", 0.3739, 0.6404, 0.6015], ["Ti", 0.4237, 0.1371, 0.2702], ["O", 0.5575, 0.1179, 0.1806], ["Ti", 0.1108, 0.0828, 0.5675], ["Hf", 0.8476, 0.8144, 0.8624], ["O", 0.5418, 0.6534, 0.3113], ["O", 0.0492, 0.9111, 0.487], ["O", 0.0934, 0.101, 0.9792], ["O", 0.6882, 0.7364, 0.9231], ["O", 0.789, 0.083, 0.0673], ["O", 0.3297, 0.239, 0.9312], ["O", 0.713, 0.1734, 0.5824], ["Ti", 0.919, 0.2434, 0.3441], ["O", 0.8934, 0.5711, 0.4331], ["O", 0.9545, 0.9336, 0.9545], ["Ti", 0.8688, 0.2099, 0.6016], ["O", 0.5971, 0.3359, 0.1349], ["O", 0.0423, 0.4885, 0.6897], ["O", 0.9178, 0.0475, 0.6465], ["O", 0.1658, 0.5214, 0.3293], ["Ti", 0.418, 0.7044, 0.1968], ["O", 0.1229, 0.6601, 0.0164], ["O", 0.2475, 0.354, 0.4994], ["O", 0.6728, 0.5497, 0.1223], ["O", 0.1386, 0.3362, 0.088], ["Ti", 0.7717, 0.4889, 0.4913], ["O", 0.3914, 0.6891, 0.8982], ["O", 0.973, 0.3857, 0.2889], ["O", 0.4798, 0.1647, 0.4482], ["Ti", 0.9258, 0.895, 0.6031], ["O", 0.942, 0.9567, 0.2235], ["O", 0.3988, 0.3265, 0.275], ["Hf", 0.5339, 0.4677, 0.2587], ["O", 0.5548, 0.3955, 0.9046], ["O", 0.556, 0.1596, 0.8252], ["Ti", 0.6342, 0.466, 0.7615], ["O", 0.1028, 0.2342, 0.6499], ["O", 0.5012, 0.9208, 0.906], ["O", 0.8606, 0.336, 0.4918], ["O", 0.8124, 0.3193, 0.0645], ["O", 0.8092, 0.8636, 0.4713], ["O", 0.7593, 0.4806, 0.8852], ["Ti", 0.6737, 0.785, 0.5667], ["O", 0.0106, 0.8393, 0.7478], ["O", 0.7393, 0.9607, 0.8293], ["O", 0.4086, 0.9871, 0.3153], ["O", 0.5788, 0.8228, 0.715], ["O", 0.6502, 0.6375, 0.528], ["Ti", 0.9776, 0.3609, 0.1138], ["Ti", 0.1705, 0.783, 0.4526], ["Ti", 0.4487, 0.28, 0.8305], ["Ti", 0.8967, 0.8405, 0.32], ["O", 0.2997, 0.7919, 0.118], ["O", 0.7733, 0.4894, 0.665], ["Ti", 0.6973, 0.1952, 0.1566], ["Ti", 0.36, 0.5883, 0.7475], ["O", 0.9558, 0.5357, 0.1514], ["Ti", 0.5473, 0.191, 0.5949], ["O", 0.5239, 0.8305, 0.4852], ["Ti", 0.5867, 0.9938, 0.7936], ["O", 0.5593, 0.3474, 0.6735], ["O", 0.8103, 0.7863, 0.6736], ["Ti", 0.6851, 0.4174, 0.019], ["O", 0.3211, 0.7238, 0.3551], ["O", 0.217, 0.8906, 0.908], ["Ti", 0.241, 0.3164, 0.6524], ["O", 0.9789, 0.1945, 0.1791], ["O", 0.87, 0.7294, 0.0344], ["O", 0.279, 0.864, 0.5374], ["O", 0.6679, 0.4399, 0.3771], ["O", 0.3732, 0.2203, 0.6792], ["O", 0.4217, 0.5087, 0.4128], ["Ti", 0.9774, 0.6053, 0.0005], ["O", 0.9357, 0.6401, 0.8292], ["O", 0.3179, 0.4331, 0.7578], ["O", 0.5478, 0.7622, 0.1028], ["Ti", 0.0631, 0.6484, 0.7088], ["Ti", 0.249, 0.7513, 0.9722], ["Hf", 0.4045, 0.9819, 0.491], ["O", 0.9807, 0.1482, 0.4579], ["O", 0.1531, 0.024, 0.7153], ["O", 0.405, 0.5548, 0.1523], ["O", 0.8798, 0.2939, 0.7455], ["O", 0.9818, 0.4411, 0.9416], ["Ti", 0.5374, 0.7672, 0.8641]]}, "run_times": ["r²SCAN and HSE06 on the channel's crystal in our DFT code (4 atoms): 11 s on 16 vCPUs (Intel Xeon).", "melt and quench of the insulator on the channel with PET-MAD, 10 runs (288 atoms): 670 to 1,831 s each on 16 vCPUs (AMD EPYC, Intel Xeon).", "r²SCAN relaxation of the stack in our DFT code, 10 runs (378 atoms): 423 to 1,673 s each on 16 vCPUs (Intel Xeon).", "melt, quench and vibrations of the glass with PET-MAD, on its energy's gradient, 6 runs (102 atoms): 3,449 to 3,551 s each on 4 vCPUs (AMD EPYC).", "r²SCAN relaxation of the glass in our DFT code, 6 runs (102 atoms): 128 to 396 s each on 16 vCPUs (AMD EPYC, Intel Xeon).", "levels of the glass in our DFT code, once with HSE06 and twice with dielectric-dependent PBE0, 6 runs (102 atoms): 291 to 776 s each on 16 vCPUs (AMD EPYC, Intel Xeon)."]}